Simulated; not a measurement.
{"formula": "Sb3AsS6", "space_group": "Cmc2_1", "property": "large polarons", "method": {"name": "r²SCAN+rVV10, by Fröhlich's model and Feynman's solution of it, from the band masses, the Born charges and the vibrations at Γ, with the response to a field in r²SCAN", "program": "dft", "known_error": "In our tests on six simple semiconductors and halides, the electrons' coupling lay within 20% of the value that follows from measurements in five (listed by Devreese, arXiv:cond-mat/0004497) and was half of it in CuCl (whose measured phonon we took from memory), and holes, edges of d or f bands and compounds of Pb, Bi or Po weren't tested."}, "notes": ["Spin–orbit coupling is left out. Where an edge is made of the levels of Sb or As, other than s levels, it can change that carrier's mass severalfold, and the other values change with the mass.", "Masses are in electron masses, at the polar phonons' energy from each band edge, and α is the Fröhlich coupling. The model leaves out short-range forces, which can trap a carrier whatever its α.", "Here k is in the reciprocal vectors of the cell that is given.", "The remaining notes are on the crystal's structure and ground state.", "The gap in r²SCAN+rVV10 is typically 20 to 30% too narrow, by our tests."], "caution": "Some of these results are doubtful; see the notes after them.", "values": {"electron_frohlich_coupling": null, "electron_polaron_binding_meV": null, "electron_polaron_mass_m_e": null, "hole_frohlich_coupling": null, "hole_polaron_binding_meV": null, "hole_polaron_mass_m_e": null, "mean_longitudinal_polar_phonon_meV": null}, "structure": {"cell": {"a": 10.45, "b": 15.54, "c": 6.658}, "sites": [["Sb", "4a", 0, 0.1093, 0], ["Sb", "8b", 0.1907, 0.3799, 0.103], ["As", "4a", 0, 0.3273, 0.529], ["S", "4a", 0, 0.2544, 0.8337], ["S", "4a", 0, 0.4619, 0.2236], ["S", "8b", 0.1625, 0.2635, 0.3622], ["S", "8b", 0.17, 0.029, 0.8213]], "relaxed_in": "r²SCAN+rVV10", "starting_structure": "a calculated one from the Alexandria database"}, "ground_state": {"method": "r²SCAN+rVV10", "program": "dft", "energy_above_hull_meV_per_atom": 102, "magnetic_order": "none"}, "notes_on_the_results": {"notes": ["A vibration at Γ is too near zero to tell whether the crystal would distort. It lies at 16i cm⁻¹, and its kinetic energy is 49% S and 44% Sb.", "ε∞ is 8.30. What follows is for the undistorted crystal, and leaves out any vibration that stays imaginary with the long wave's own field. By the others, 1/ε∞ − 1/ε₀, as a mean over directions, is 0.0547. The longitudinal polar modes that screen most lie between 8 and 44 meV. One mean stands for them only roughly. Of all this, only ε∞ counts as a value.", "Electrons, at the zone-boundary point k = (0, 1, 0): the conductivity mass is 1.1, and α uses ⟨√m⟩² = 1.3. Summed over the polar modes, α is 1.52, and with a mean phonon of 25 meV the length √(ħ/2mω) is 10.6 Å. The polaron is bound by 39.5 meV, and its mass is 1.6. With the band's anisotropy, the coupling is taken to add to the polaron's mass as α = 1.90 would in a round band. By direction and band, the masses run from about 0.51 to 4.8 or more, so one mass stands for them only roughly. None of these numbers for the electrons counts as a value, since the crystal may distort.", "Holes, at a point near k = (0, 1, 0.08): the conductivity mass is 1.7, and α uses ⟨√m⟩² = 2.0. Summed over the polar modes, α is 1.86, and with a mean phonon of 26 meV the length √(ħ/2mω) is 8.6 Å. The polaron is bound by 49.8 meV, and its mass is 2.6. With the band's anisotropy, the coupling is taken to add to the polaron's mass as α = 2.29 would in a round band. By direction and band, the masses run from about 0.79 to 5.5 or more, so one mass stands for them only roughly. None of these numbers for the holes counts as a value, since the crystal may distort.", "The remaining notes are on the crystal's structure and ground state.", "The crystal's relaxation moved far from the starting structure.", "Another structure of this formula, one from the Materials Project in space group Pmc2_1, whose strongest bonds, judged by their lengths, form chains, lies 82 meV per atom below the crystal."]}, "run_times": {"this_property": ["r²SCAN+rVV10 finite-difference Γ-point phonons with their ground state (20 atoms, 32 k-points): 6.4 min on 16 vCPUs (Intel Xeon).", "r²SCAN DFPT permittivity and Born charges with their ground state (20 atoms, 32 k-points, further k-points of its own for the field's response): 40 s on 16 vCPUs (Intel Xeon).", "r²SCAN+rVV10 single point with band energies, 2 runs (20 atoms, 24 k-points): 25 s (bands at 106 k-points) and 40 s (bands at 56 k-points) on 16 vCPUs.", "r²SCAN+rVV10 single point with band energies (20 atoms, 24 k-points, bands at 1 k-point): 29 s on 4 vCPUs (Intel Xeon).", "Together these used 2.2 vCPU-hours."]}}